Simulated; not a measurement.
{"formula": "VFe3Ni4", "space_group": "I4/mmm", "property": "electric field gradients and quadrupole couplings", "method": {"name": "r²SCAN", "program": "our DFT code", "known_error": "In our tests on 74 crystals, none a known magnet or with a U, 83 quadrupole couplings lay typically 10% from the measured ones, but small ones can be far off, and in four salts with nearly degenerate d orbitals Fe's Mössbauer splittings were mostly 1.6 to 3 times too large."}, "notes": ["The gradients are for atoms at rest. Vzz is the tensor's principal value of largest size. A coupling is the size of eQVzz/h, for the isotope's tabulated quadrupole moment Q (Stone, IAEA, INDC(NDS)-0833, 2021). A site's number counts its element's sites in the structure's order.", "The gradient at Ni is less sure than the known error says. In our repeats of gradients over 0.3 × 10²¹ V/m² that passed our other checks, our DFT code's and VASP's sizes differed by over a quarter at 17 of 48 sites of Ni and 12 of 44 of Ir, against 4% of all others.", "The gradients are those of the magnetic state, whose order, uneven filling of the orbitals or slight distortion can give a site a gradient or an asymmetry that the structure's symmetry forbids. Where it makes a site's atoms differ, the largest is given. An NQR line leaves out the hyperfine field of that order, which would split it.", "The remaining notes are on the crystal's structure and ground state.", "r²SCAN puts the magnetic metals Cr, Fe and Co too low in energy beside many of their compounds, so one that has been made can seem unstable, most of all where that element is among its competing phases.", "r²SCAN can give a metal moments that are too large, or that the real one lacks, and can choose the wrong order."], "caution": "Some of these results are doubtful; see the notes after them.", "structure": {"cell": {"a": 3.533, "c": 14.459}, "sites": [["V", "2a", 0, 0, 0], ["Fe", "2b", 0, 0, 0.5], ["Fe", "4e", 0, 0, 0.2518], ["Ni", "8g", 0, 0.5, 0.1248]], "relaxed_in": "r²SCAN", "starting_structure": "a calculated one from the Alexandria database"}, "values": {"sites": {"V": {"Vzz_1e21_V_per_m2": 0.88, "asymmetry": 0.0, "Vzz_axis": "along c", "isotope": "51V", "quadrupole_coupling_size_MHz": 1.11, "highest_NQR_line_MHz": 0.238}, "Fe1": {"Vzz_1e21_V_per_m2": 0.15, "asymmetry": 0.0}, "Fe2": {"Vzz_1e21_V_per_m2": 3.58, "asymmetry": 0.0}, "Ni": {"Vzz_1e21_V_per_m2": 1.24, "asymmetry": 0.04, "isotope": "61Ni", "quadrupole_coupling_size_MHz": 4.87, "highest_NQR_line_MHz": 2.44}}}, "ground_state": {"method": "r²SCAN", "program": "our DFT code", "energy_above_hull_meV_per_atom": 22, "magnetic_order": "ferrimagnetic"}, "notes_on_the_results": {"notes": ["By Löwdin's projections, V's d orbitals hold 3.97 electrons, and dxy + dx²−y² − (dxz + dyz)/2 − dz² is +0.08, with z along the axis of Vzz. These counts move charge from anions to cations, so they compare only between sites with like neighbours, and to about 0.03 electron. A positive imbalance makes Vzz more positive, but uneven p orbitals, which aren't counted, often outweigh it.", "At Fe1, Fe2 and Ni, a coarser mesh of k-points may change the gradient by up to a quarter, or by 0.04 × 10²¹ V/m² where it is small."]}, "run_times": {"this_property": ["Our DFT code, r²SCAN single point with electric field gradients, 2 runs (8 atoms, spin-polarised): 42 s (1,944 k-points) and 77 s (4,608 k-points) on 16 vCPUs (AMD EPYC).", "Our DFT code, r²SCAN single point (8 atoms, 1,125 k-points, spin-polarised): 69 s on 4 vCPUs (AMD EPYC).", "Together these used 36 vCPU-minutes."]}}